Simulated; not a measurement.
{"formula": "YFePdSi2", "space_group": "I-4m2", "property": "electric field gradients and quadrupole couplings", "method": {"name": "r²SCAN", "program": "our DFT code", "known_error": "In our tests on 74 crystals, none a known magnet or with a U, 83 quadrupole couplings lay typically 10% from the measured ones, but small ones can be far off, and in four salts with nearly degenerate d orbitals Fe's Mössbauer splittings were mostly 1.6 to 3 times too large."}, "notes": ["The gradients are for atoms at rest. Vzz is the tensor's principal value of largest size. A coupling is the size of eQVzz/h, for the isotope's tabulated quadrupole moment Q (Stone, IAEA, INDC(NDS)-0833, 2021).", "The gradient at Pd is what is left of large parts that cancel. In our repeats of gradients over 0.3 × 10²¹ V/m² that passed our other checks, our DFT code's and VASP's sizes differed by over a quarter at 3 of 36 sites of Pd and 12 of 55 of Pt.", "The gradients are those of the magnetic state, whose order, uneven filling of the orbitals or slight distortion can give a site a gradient or an asymmetry that the structure's symmetry forbids. Where it makes a site's atoms differ, the largest is given. An NQR line leaves out the hyperfine field of that order, which would split it.", "The remaining notes are on the crystal's structure and ground state.", "r²SCAN puts the magnetic metals Cr, Fe and Co too low in energy beside many of their compounds, so one that has been made can seem unstable, most of all where that element is among its competing phases.", "r²SCAN can give a metal moments that are too large, or that the real one lacks, and can choose the wrong order."], "caution": "Some of these results are doubtful; see the notes after them.", "values": {"sites": {"Y": {"Vzz_1e21_V_per_m2": -2.68, "asymmetry": 0.01}, "Fe": {"Vzz_1e21_V_per_m2": 2.32, "asymmetry": 0.48}, "Pd": {"Vzz_1e21_V_per_m2": 2.71, "asymmetry": 0.0, "Vzz_axis": "along c", "isotope": "105Pd", "quadrupole_coupling_size_MHz": 43.3, "highest_NQR_line_MHz": 13.0}, "Si": {"Vzz_1e21_V_per_m2": 1.66, "asymmetry": 0.9}}}, "structure": {"cell": {"a": 4.083, "c": 9.801}, "sites": [["Y", "2a", 0, 0, 0], ["Fe", "2c", 0, 0.5, 0.25], ["Pd", "2d", 0, 0.5, 0.75], ["Si", "4e", 0, 0, 0.377]], "relaxed_in": "r²SCAN", "starting_structure": "a calculated one from the Open Quantum Materials Database"}, "ground_state": {"method": "r²SCAN", "program": "our DFT code", "energy_above_hull_meV_per_atom": 26, "magnetic_order": "antiferromagnetic"}, "notes_on_the_results": {"notes": ["By Löwdin's projections, Pd's d orbitals hold 9.25 electrons, and dxy + dx²−y² − (dxz + dyz)/2 − dz² is −0.02, with z along the axis of Vzz. These counts move charge from anions to cations, so they compare only between sites with like neighbours, and to about 0.03 electron. A positive imbalance makes Vzz more positive, but uneven p orbitals, which aren't counted, often outweigh it.", "At Y, Fe and Si, a coarser mesh of k-points may change the gradient by up to a quarter, or by 0.04 × 10²¹ V/m² where it is small.", "Where the asymmetry is near 1, Vzz's sign and axis say little."]}, "run_times": {"this_property": ["Our DFT code, r²SCAN single point with electric field gradients, 2 runs (10 atoms, spin-polarised): 89 s (11×11×11 k-mesh) and 2.8 min (2,400 k-points) on 16 vCPUs (AMD EPYC).", "Our DFT code, r²SCAN single point (10 atoms, 576 k-points, spin-polarised): 59 s on 16 vCPUs (AMD EPYC).", "Together these used 84 vCPU-minutes."]}}